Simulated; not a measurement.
{"formula": "SmNiGa", "space_group": "Pnma", "property": "optical response and colour of a metal", "method": {"name": "r²SCAN", "program": "our DFT code", "known_error": "In our tests on 21 metals, its reflectance near 633 nm missed the measured one by 4 percentage points in the median, but by 19 to 28 in copper, TiN and AuAl₂, and in an earlier test by 38 in VN."}, "notes": ["The spectrum is that of independent particles, without local fields or spin–orbit coupling. The free electrons' damping isn't calculated, but taken as 0.1 eV. The transitions between bands are smeared by 0.1 eV, and their lifetimes, which would smooth peaks and dips, are left out.", "A reflectance is a flat surface's at normal incidence, and the colour is that of its mirror reflection in daylight. They and ε are means over polarisations. The film is free-standing and has that mean ε, and the sunlight is AM1.5G. The sphere is far smaller than the wavelength, and a value for a range is a mean over photon energy. The dip is the lowest clear local minimum from 390 to 750 nm, and its place is only rough.", "The 4f electrons of Sm are held in the core, so every transition from or to them is missing.", "The lowest plasmon is taken as the first energy at which ε₁ rises through zero with an ε₂ under 2, or under 5 if that zero is sharp. The strongest peak of energy loss can lie far higher. Over 8 eV ε₁ often grazes zero, so the plasmon can be many eV wide, and another zero could have counted. Its energy hasn't been tested against measurement.", "The remaining notes are on the crystal's structure and ground state.", "Sm is calculated as trivalent, with its 4f electrons held in the core, so their moment and levels are left out. Its PAW file is pslibrary's, regenerated with an added f projector that was set by agreement with VASP."], "structure": {"cell": {"a": 7.033, "b": 4.399, "c": 7.157}, "sites": [["Sm", "4c", 0.026, 0.25, 0.1943], ["Ni", "4c", 0.3062, 0.25, 0.9125], ["Ga", "4c", 0.1768, 0.25, 0.5863]], "relaxed_in": "r²SCAN", "starting_structure": "a calculated one from the Materials Project"}, "values": {"unscreened_plasma_energy_of_free_electrons_eV": 3.14, "least_unscreened_plasma_energy_over_polarisations_eV": 2.89, "polarisation_of_plasmon_and_onset": "along b", "lowest_plasmon_eV": 13.98, "interband_onset_eV": null, "reflectance_percent": {"450 nm": 45, "550 nm": 53, "633 nm": 56, "650 nm": 55}, "permittivity_at_633_nm": {"ε1": -0.69, "ε2": 22}, "dip_in_reflectance": {"wavelength_nm": 400, "reflectance_percent": 44}, "interband_ε2": {"0.5 eV": 88, "0.75 eV": 62, "1 eV": 42, "1.25 eV": 22, "1.5 eV": 18, "2 eV": 21, "3 eV": 12, "5 eV": 6.8}, "plasmonic_quality_−ε1/ε2_at_633_nm": 0.03, "colour_CIELAB": {"L*": 78, "a*": 2, "b*": 8, "C*": 8}, "sunlight_absorbed_by_an_opaque_piece_percent": 41, "daylight_through_a_10_nm_film_percent": 27, "width_of_hyperbolic_range_eV": 0.0, "absorption_of_a_small_sphere_in_water_um2_per_um3": {"400 to 700 nm": 18, "700 to 1350 nm": 6.2}, "mean_interband_ε2_from_800_to_2500_nm": 43}, "ground_state": {"method": "r²SCAN", "program": "our DFT code", "energy_above_hull_meV_per_atom": 0, "magnetic_order_without_4f_moments": "none"}, "notes_on_the_results": {"notes": ["The free electrons' plasma energy is 3.14 eV (3.2 along a, 3.3 along b and 2.9 along c). The plasmon is given for light polarised along b, where the crystal conducts best. That polarisation's ε₁ first rises through zero at 2.36 eV, but with an ε₂ of 9.9 that is too damped to count as a plasmon. The lowest zero that is sharp, or has little loss, is the plasmon at 13.98 eV.", "For light polarised along b, the ε₂ of the transitions between bands is already over 1 at 0.3 eV, the lowest energy that is looked at, so no onset is given. A clear window, in which it stays under 1 just above the plasmon, is looked for only where the plasmon lies under 5 eV.", "At 633 nm, by axis, ε is −3.5 + 20i along a, −2.4 + 16i along b and 3.9 + 30i along c. Depending on the polarisation, it reflects 57% along a, 53% along b and 58% along c, a contrast of 5 points.", "The absorption of a small sphere of it in water has no strong, clear peak between 0.5 and 5 eV, but rises to 76 μm² per μm³ by 5 eV. The sphere's plasmon needs ε₁ near −3.5 and a small ε₂.", "From 2.37 eV to 3.56 eV, ε₁ is negative for one polarisation and positive for another, and that is the widest of several such stretches. But to count as hyperbolic it has to be larger in size than ε₂ in both, and no such range is 0.05 eV wide. Within that stretch it comes nearest at 2.68 eV, where ε is −0.59 + 11i along a, 2.7 + 11i along b and −3.6 + 14i along c."]}, "run_times": {"this_property": ["Our DFT code, r²SCAN single point with independent-particle optics (12 atoms, 280 k-points, 105 empty bands): 34 min on 4 vCPUs (AMD EPYC)."]}}